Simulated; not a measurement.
{"formula": "NbV2Sn", "space_group": "P4/mmm", "property": "Bader charges", "method": {"name": "r²SCAN, with Bader's analysis of the density", "program": "our DFT code", "known_error": "In our tests on over 100 crystals, our DFT code's and VASP's mean charges of an element differed by 0.01 e in the median, and by about 0.3 e at most, in perchlorates, where our DFT code's match a calculation with all the electrons."}, "notes": ["A Bader charge is not an oxidation state: in a salt it's usually smaller, and in an alloy it also counts how the atoms share the space.", "Our own script averages the atoms' charges, and gives any maximum of the density on a bond between two like atoms of a non-metal or metalloid to those atoms.", "Electrons between the atoms, as in an electride, count as an atom's unless the density has a maximum there.", "The values leave out spin–orbit coupling.", "The remaining notes are on the crystal's structure and ground state.", "r²SCAN can give a metal moments that are too large, or that the real one lacks, and can choose the wrong order."], "values": {"mean_charges_e": {"Nb": 0.12, "V": 0.44, "Sn": -0.99}, "mean_basin_volumes_Å3": {"Nb": 17.9, "V": 13.0, "Sn": 22.3}}, "structure": {"cell": {"a": 4.363, "c": 3.479}, "sites": [["Nb", "1a", 0, 0, 0], ["V", "2e", 0, 0.5, 0.5], ["Sn", "1c", 0.5, 0.5, 0]], "relaxed_in": "r²SCAN", "starting_structure": "a calculated one from the Alexandria database"}, "ground_state": {"method": "r²SCAN", "program": "our DFT code", "energy_above_hull_meV_per_atom": 35, "magnetic_order": "antiferromagnetic"}, "run_times": {"this_property": ["Our DFT code, r²SCAN single point with Bader charges (8 atoms, 640 k-points, spin-polarised): 59 s on 4 vCPUs (Intel Xeon)."]}}